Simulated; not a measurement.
{"formula": "La2ZnGa4Al3", "space_group": "P-4m2", "property": "relaxed structure and formation energy", "method": {"name": "r²SCAN", "program": "dft", "known_error": "On alloys and other crystals with few anions or none in our tests, it missed measured formation enthalpies by 0.05 eV per atom and volumes by 1.5% on average. Its competing phases and elements may have used any of our builds. Put on one zero, their energies agreed within 0.13 meV per atom in nine of ten, but about one magnetic run in fifty ended in another state."}, "notes": ["A learned potential took the relaxation's first steps, and DFT finished it. No distortion of lower symmetry was looked for, except any that an order of spins or orbitals brings, so the crystal may be unstable against one.", "The hull is built from a list of measured and predicted phases of these elements, in the same method. Most of those were relaxed by a learned potential and then loosely by DFT, which in a few left the potential's cell as it was.", "The states at the Fermi level are averaged over about 0.1 eV.", "A label such as Ga1 counts that element's sites, in the structure's order.", "Our list of phases has no other structure of this formula, so none was compared."], "values": {"formation_energy_eV_per_atom": -0.529, "energy_above_hull_meV_per_atom": 34, "cohesive_energy_eV_per_atom": 3.68, "band_gap_eV": 0.0, "states_at_fermi_level_per_eV_per_atom": 0.28, "unenhanced_sommerfeld_coefficient_mJ_per_K2_per_mol_of_atoms": 0.67, "density_g_per_cm3": 5.74, "volume_Å3_per_atom": 20.35, "magnetic_order": "none", "dimensions_of_bonding": 3, "is_polar": false, "nearest_neighbours_Å": {"Ga–Al": 2.5, "Zn–Ga": 2.6, "La–Al": 3.35}, "neighbours": {"La": "6 Al (4 at 3.35 and 2 at 3.44 Å), 8 Ga (4 at 3.36 and 4 at 3.40 Å) and 2 Zn at 3.44 Å", "Zn": "4 Ga at 2.60 Å, 4 Al at 3.12 Å and 4 La at 3.44 Å [distorted cuboctahedron]", "Ga1 and Ga2": "4 Al at 2.59 Å, 4 Ga at 3.12 Å and 4 La at 3.40 Å [distorted cuboctahedron]", "Ga3": "3 Al (1 at 2.50 and 2 at 2.60 Å), 2 Zn at 2.60 Å and 4 La at 3.36 Å", "Al1": "4 Ga at 2.60 Å, 4 Zn at 3.12 Å and 4 La at 3.44 Å [distorted cuboctahedron]", "Al2": "5 Ga (1 at 2.50 and 4 at 2.59 Å) and 4 La at 3.35 Å"}, "lowest_mixture_of_other_formulas": [{"formula": "LaGa2Al2", "space_group": "I4/mmm", "share_of_atoms": 0.5, "formation_energy_eV_per_atom": -0.551, "structure_is_from": "the Materials Project"}, {"formula": "LaZnGa2Al", "space_group": "I-4m2", "share_of_atoms": 0.5, "formation_energy_eV_per_atom": -0.575, "structure_is_from": "Alexandria"}], "energy_above_that_mixture_meV_per_atom": 34}, "structure": {"cell": {"a": 4.407, "c": 10.476}, "sites": [["La", "2g", 0, 0.5, 0.2523], ["Zn", "1a", 0, 0, 0], ["Ga", "1c", 0.5, 0.5, 0.5], ["Ga", "1d", 0, 0, 0.5], ["Ga", "2g", 0, 0.5, 0.8678], ["Al", "1b", 0.5, 0.5, 0], ["Al", "2g", 0, 0.5, 0.6296]], "relaxed_in": "r²SCAN", "before_relaxation": {"source": "a calculated one from the Alexandria database", "space_group": "P-4m2", "cell": {"a": 4.415, "c": 10.59}, "sites": [["La", "2g", 0, 0.5, 0.2526], ["Zn", "1a", 0, 0, 0], ["Ga", "1c", 0.5, 0.5, 0.5], ["Ga", "1d", 0, 0, 0.5], ["Ga", "2g", 0, 0.5, 0.8674], ["Al", "1b", 0.5, 0.5, 0], ["Al", "2g", 0, 0.5, 0.6306]]}}, "notes_on_the_results": {"notes": ["The formation energy is relative to double hcp La, hcp Zn, α-Ga and fcc Al.", "No lower state came from starting with parallel or opposed spins."]}, "run_times": {"relaxation_and_ground_state": ["The learned potential PET-MAD, first guess at the structure, which DFT may not use (10 atoms): 12 s on 4 vCPUs (AMD EPYC).", "r²SCAN single point, 8 runs (10 atoms): from 10 s (192 k-points, light settings) to 27 s (192 k-points, spin-polarised, light settings) on 4 vCPUs (AMD EPYC), summing to 2.4 min.", "r²SCAN single point, 4 runs (20 atoms, spin-polarised, light settings): from 11 s (98 k-points) to 16 s (96 k-points) on 16 vCPUs (AMD EPYC), summing to 54 s.", "r²SCAN relaxation (10 atoms, 196 k-points, 5 steps): 9 s on 16 vCPUs (AMD EPYC).", "r²SCAN single point with band energies (10 atoms, 256 k-points, bands at 121 k-points): 12 s on 16 vCPUs (AMD EPYC).", "Together these used 30 vCPU-minutes."]}}